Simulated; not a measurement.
{"material": "amorphous Si₆₄Ba₃₆ oxynitride with 49% N", "family": "silicate glasses and oxynitrides", "design": {"base": "Si", "second": "Ba", "second_percent": 36, "third": null, "third_percent": 0, "fourth": null, "fourth_percent": 0, "nitrogen": 49}, "nominal_atomic_percent": {"Ba": 15.54, "N": 27.85, "O": 28.99, "Si": 27.62}, "method": "One cell of this glass, which learned potentials quenched from the melt and DFT then relaxed. One cell's values scatter about the glass's. Springs kept the hot anions from pairing. So fast a quench leaves more disorder than a real glass has, and the composition may really crystallise or unmix. VASP then calculated the cells in r²SCAN+rVV10 at one k-point, without spin. A cell counts as relaxed if no force is over 0.15 eV/Å. A learned potential proposes how the ions follow a strain or a field, and directions in which it slides are pinned. That can leave one cell's modulus a fifth too high. The moduli are Voigt's averages, an upper bound. Neighbours are counted within 1.32 times the cation's usual distance to its three nearest anions, and their means are over the cations. The mean bond length averages each kind of bond's median. The formation energy is from the elements' crystals and molecules, whose runs had their own cutoff and k-meshes, with no correction. The electrons' responses are plain r²SCAN's. The spectrum is of independent electrons on a finer mesh, with the empty bands raised by HSE06's shift. Tauc's line is fitted where α is 30,000 to 200,000 per cm, and no gap is given where it ends well below the cells' lowest transitions. The index is at 633 nm, from ε∞ in a finite field, with that spectrum's dispersion.", "check_against_measurements": {"summary": "Against measurements on dense films and bulk glasses of oxides and oxynitrides, this method's mean error, and its root-mean-square error in a change, were: density 1% low and 5% (45 cases); Young's modulus 18% low and 21% (29 cases); index 1% high and 3% (34 cases); dielectric constant κ 3% low and 37% (76 cases); Tauc gap 13% low and 23% (31 cases, and 1 with no value). Over amorphous materials of all sorts, they were 1% high and 2% for 50 bond lengths, and 1% high and 13% for 53 coordination numbers. No formation energy or thermal conductivity was compared.", "properties": {"density": {"bar": "met", "least_change_taken_as_resolved": "12%"}, "Young's modulus": {"bar": "missed, with an error in a change of 21% (23% among films), against a bar of 11% and 64% for predicting no change", "least_change_taken_as_resolved": "26%"}, "refractive index": {"bar": "missed, with an error in a change of 4.1% among films, against a bar of 3.5% and 19% for predicting no change", "least_change_taken_as_resolved": "7%"}, "dielectric constant κ": {"bar": "missed, with an error in a change of 37% (45% among films), against a bar of 15% and 90% for predicting no change", "least_change_taken_as_resolved": "57%"}, "Tauc gap": {"bar": "missed, with an error in a change of 23%, against a bar of 9% and 39% for predicting no change", "least_change_taken_as_resolved": "26%"}, "mean bond length": {"bar": "missed, with an error in a change of 2.7% among films, against a bar of 2% and 22% for predicting no change", "least_change_taken_as_resolved": "4%"}, "mean coordination number": {"bar": "missed, with an error in a change of 13% (15% among films), against a bar of 10% and 69% for predicting no change", "least_change_taken_as_resolved": "17%"}}}, "atoms_in_the_cell": {"Ba": 15, "N": 28, "O": 29, "Si": 28}, "density_g_per_cm3": 4.082, "youngs_modulus_gpa": 94.104, "mean_coordination": 5.186, "mean_bond_length_angstrom": 2.262, "formation_energy_ev_per_atom": -2.193, "static_dielectric_constant": 10.298, "refractive_index": 1.848, "tauc_gap_ev": 4.764, "bulk_modulus_gpa": 75.994, "shear_modulus_gpa": 36.373, "electronic_dielectric_constant": 3.324, "hse06_gap_between_levels_at_gamma_ev": 4.026, "failures": [], "structure_from_the_learned_potential": {"cubic_cell_side_angstrom": 11.472, "positions_angstrom": {"Ba": [[7.754, 6.135, 5.083], [10.492, 1.405, 0.003], [3.994, 6.789, 5.102], [6.339, 11.272, 4.28], [1.294, 0.609, 6.955], [0.067, 9.43, 9.717], [5.175, 5.052, 8.033], [5.192, 9.667, 0.536], [10.803, 3.434, 4.562], [7.472, 3.408, 1.947], [0.873, 8.261, 2.101], [7.525, 8.914, 7.505], [3.303, 2.163, 3.727], [2.662, 2.449, 10.473], [8.482, 1.735, 7.448]], "N": [[10.416, 5.917, 5.653], [3.113, 7.99, 0.591], [11.237, 4.17, 10.963], [0.414, 7.078, 7.744], [8.755, 9.004, 9.948], [5.872, 1.83, 6.243], [4.393, 0.37, 10.49], [9.466, 8.287, 1.094], [10.793, 5.912, 1.302], [3.079, 5.291, 0.073], [10.31, 4.703, 8.42], [5.049, 3.715, 10.405], [4.154, 11.373, 7.649], [5.432, 7.468, 2.333], [8.025, 6.138, 2.319], [3.437, 2.615, 7.738], [9.434, 8.596, 5.472], [7.734, 4.043, 9.369], [0.836, 6.71, 10.495], [2.872, 8.742, 7.015], [2.817, 6.158, 2.749], [8.644, 6.448, 7.77], [3.934, 3.599, 1.667], [9.321, 6.306, 10.497], [3.149, 10.915, 5.083], [1.489, 4.481, 8.673], [10.841, 10.77, 1.692], [2.951, 6.924, 9.238]], "O": [[6.83, 10.886, 9.938], [10.126, 3.278, 1.901], [1.671, 10.62, 2.867], [1.23, 4.029, 1.915], [5.766, 4.535, 5.399], [0.528, 1.442, 3.304], [9.339, 0.14, 9.66], [3.293, 8.702, 3.234], [8.075, 3.266, 5.233], [1.998, 11.24, 9.446], [0.717, 8.034, 5.22], [4.007, 9.378, 9.438], [8.691, 10.054, 3.216], [7.062, 7.554, 0.131], [5.987, 5.275, 0.815], [0.336, 9.746, 7.293], [8.363, 10.734, 0.599], [5.344, 9.493, 5.911], [1.282, 3.109, 6.154], [6.074, 2.409, 3.699], [0.01, 2.181, 9.104], [5.222, 7.554, 7.885], [10.368, 7.252, 3.407], [6.901, 1.832, 11.041], [6.027, 1.797, 8.827], [10.936, 10.767, 4.421], [8.592, 11.161, 5.687], [3.003, 5.143, 6.623], [4.275, 11.104, 2.614]], "Si": [[10.89, 5.904, 11.052], [6.535, 3.14, 10.007], [9.374, 9.958, 1.706], [4.609, 4.471, 0.352], [3.809, 8.123, 8.375], [9.455, 10.127, 4.788], [6.42, 3.05, 5.168], [2.715, 4.82, 1.744], [3.161, 10.343, 3.499], [1.103, 8.44, 6.79], [11.217, 4.247, 1.255], [0.211, 11.373, 3.062], [8.792, 5.341, 9.073], [6.615, 6.656, 1.492], [3.576, 10.971, 9.27], [3.927, 10.132, 6.344], [10.605, 7.471, 5.024], [8.391, 10.552, 10.393], [3.754, 7.45, 2.13], [9.527, 6.827, 2.071], [2.308, 3.816, 7.199], [4.706, 1.579, 7.403], [5.945, 0.763, 10.161], [0.005, 3.774, 9.239], [8.616, 7.79, 11.072], [10.32, 6.093, 7.323], [1.415, 6.219, 8.847], [2.614, 6.821, 10.968]]}}, "structure_relaxed_by_dft": {"cubic_cell_side_angstrom": 11.463, "positions_angstrom": {"Ba": [[7.74, 6.13, 5.095], [10.479, 1.397, 11.462], [4.001, 6.792, 5.105], [6.339, 11.263, 4.267], [1.258, 0.618, 6.96], [0.064, 9.407, 9.703], [5.206, 5.042, 8.01], [5.2, 9.652, 0.53], [10.82, 3.478, 4.538], [7.451, 3.387, 1.939], [0.863, 8.268, 2.084], [7.512, 8.946, 7.496], [3.306, 2.164, 3.766], [2.645, 2.44, 10.493], [8.52, 1.754, 7.435]], "N": [[10.408, 5.923, 5.657], [3.113, 7.982, 0.593], [11.234, 4.153, 10.957], [0.427, 7.076, 7.734], [8.745, 8.983, 9.94], [5.866, 1.834, 6.232], [4.396, 0.375, 10.481], [9.454, 8.275, 1.101], [10.782, 5.891, 1.311], [3.072, 5.278, 0.075], [10.307, 4.725, 8.43], [5.048, 3.708, 10.396], [4.141, 11.375, 7.643], [5.424, 7.47, 2.35], [8.015, 6.124, 2.328], [3.443, 2.629, 7.744], [9.425, 8.595, 5.473], [7.729, 4.039, 9.344], [0.835, 6.694, 10.487], [2.873, 8.741, 7.011], [2.811, 6.143, 2.752], [8.637, 6.46, 7.773], [3.93, 3.579, 1.664], [9.304, 6.286, 10.508], [3.144, 10.916, 5.07], [1.495, 4.472, 8.672], [10.826, 10.763, 1.689], [2.951, 6.925, 9.235]], "O": [[6.832, 10.873, 9.897], [10.107, 3.256, 1.897], [1.675, 10.616, 2.843], [1.227, 4.007, 1.925], [5.739, 4.527, 5.367], [0.541, 1.448, 3.296], [9.347, 0.124, 9.647], [3.268, 8.683, 3.238], [8.066, 3.277, 5.228], [1.992, 11.232, 9.447], [0.717, 8.036, 5.208], [4.015, 9.372, 9.426], [8.68, 10.057, 3.22], [7.044, 7.542, 0.137], [5.97, 5.272, 0.829], [0.329, 9.745, 7.28], [8.344, 10.719, 0.597], [5.343, 9.497, 5.91], [1.295, 3.122, 6.139], [6.071, 2.391, 3.685], [11.443, 2.18, 9.061], [5.226, 7.538, 7.869], [10.363, 7.244, 3.407], [6.911, 1.822, 11.025], [6.027, 1.798, 8.81], [10.937, 10.761, 4.421], [8.599, 11.171, 5.696], [3.006, 5.165, 6.644], [4.285, 11.074, 2.598]], "Si": [[10.882, 5.89, 11.048], [6.535, 3.136, 9.997], [9.36, 9.944, 1.706], [4.603, 4.46, 0.352], [3.81, 8.113, 8.364], [9.452, 10.126, 4.791], [6.411, 3.043, 5.154], [2.712, 4.803, 1.748], [3.16, 10.328, 3.491], [1.109, 8.44, 6.779], [11.205, 4.229, 1.256], [0.214, 11.367, 3.056], [8.783, 5.347, 9.073], [6.604, 6.647, 1.508], [3.577, 10.969, 9.265], [3.919, 10.137, 6.337], [10.594, 7.474, 5.021], [8.385, 10.532, 10.378], [3.747, 7.436, 2.132], [9.518, 6.811, 2.075], [2.314, 3.822, 7.203], [4.703, 1.584, 7.395], [5.945, 0.758, 10.136], [0.005, 3.776, 9.228], [8.603, 7.776, 11.072], [10.316, 6.108, 7.324], [1.42, 6.211, 8.836], [2.609, 6.811, 10.96]]}}, "run_times": ["melt and quench on the learned potential PET-MAD-S 1.6 (with VASP's single points, to correct its pressure), 6 runs (99 to 102 atoms): 5,665 to 8,464 s each on 4 vCPUs (AMD EPYC).", "r²SCAN+rVV10 relaxation in VASP, 6 runs (99 to 102 atoms): 362 to 2,403 s each on 16 vCPUs (AMD EPYC).", "r²SCAN response to a field in VASP, 4 runs (99 to 102 atoms): 1,705 to 1,899 s each on 16 vCPUs (AMD EPYC).", "r²SCAN+rVV10 force constants in VASP, 4 runs (99 to 102 atoms): 502 to 885 s each on 16 vCPUs (AMD EPYC, Intel Xeon).", "r²SCAN+rVV10 elastic constants in VASP, 6 runs (99 to 102 atoms): 849 to 1,385 s each on 16 vCPUs (AMD EPYC, Intel Xeon).", "HSE06 levels in VASP, 4 runs (99 to 102 atoms): 196 to 296 s each on 16 vCPUs (AMD EPYC, Intel Xeon).", "r²SCAN optical spectrum in VASP, 4 runs (99 to 102 atoms): 685 to 1,189 s each on 16 vCPUs (AMD EPYC)."]}